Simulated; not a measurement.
{"formula": "VO(SeO3)", "space_group": "P2_1/c", "property": "lattice thermal conductivity", "of": {"temperature_K": 300}, "method": {"name": "the phonons' Boltzmann equation with three-phonon, four-phonon and isotope scattering but none by spins, and wave-like tunnelling between branches, on forces from r²SCAN+U", "program": "The DFT code, phono3py 4.13 and FourPhonon 1.3, with our own scripts for the force constants", "known_error": "In our test of r²SCAN near 300 K on 44 crystals that are bonded in three dimensions, it lay typically 13% above single crystals' measured values and 50% above polycrystals', and one in ten was off by a factor of 2. None of those was a metal or a magnet, or held hydrogen."}, "notes": ["The crystal is taken as perfectly ordered, and any mixing of its elements on one kind of site, as in a solid solution, would usually lower the conductivity, and greatly if their masses differ widely.", "The conductivity is a mean over directions, for the perfect lattice as it is at 0 K, whether or not that survives to this temperature.", "The force constants were fitted to the forces in 70 randomly displaced supercells, with Born charges found by perturbation theory with PBEsol+U, on the crystal as relaxed in that, with a U of 2.4 eV on V.", "The forces are those of the ferromagnetic state that was calculated, at 0 K. Heat that the spins carry is left out, and so is their scattering of phonons. That scattering would lower the lattice's part, above all where the spins are disordered. In our test at 300 K, MnF₂, MnO and MnTe, and NiO and Fe₂O₃ with a U, came out at 0.7 to 1.4 times their measured conductivities, but Cr₂O₃ at 3.4 times.", "The strongest bonds set the cubic forces' share, which says little of a loosely held atom.", "The carriers' medians are weighted by the heat that each mode carries, and that of the free path needn't be the product of the other two. These medians follow whichever modes still carry the heat, so more scattering can raise them.", "The carriers' speed along a direction is only its part that way, and the figures that name no direction are of the mean.", "Branches are counted from the lowest at each wavevector.", "The phonons' mesh has 275 wavevectors, and a listed mode's share of the heat is that of all its equivalent wavevectors together. The modes nearest Γ also stand for the longer waves that the mesh misses, so their shares, and those of the lowest frequencies, depend on the mesh.", "Tunnelling between branches is in the conductivity, and is left out of the shares of the heat and of the medians.", "An element's sites are numbered in the order in which the structure lists them.", "The heat capacity and the diffusivity too are the vibrations' alone.", "Wavevectors q are in the reciprocal axes of the conventional cell.", "The remaining notes are on the crystal's structure and ground state.", "r²SCAN+U can choose the wrong magnetic order, or give one to a crystal that really has none.", "A U can give moments to a compound with one d electron that really has none, as it does the metal SrVO₃, and VO₂, whose ions really pair."], "caution": "The crystal's structure or ground state is in some doubt; see the notes after the results.", "values": {"conductivity_W_per_m_K": 3.6, "conductivity_by_axis_W_per_m_K": {"a": 2.0, "b": 4.0, "c": 4.9}, "principal_conductivities_W_per_m_K": [1.7, 4.0, 5.0], "isotopically_pure_conductivity_W_per_m_K": 3.6, "conductivity_in_100_nm_grains_W_per_m_K": 2.7, "conductivity_by_axis_within_one_100_nm_grain_W_per_m_K": {"a": 1.8, "b": 3.0, "c": 3.5}, "frequency_below_which_heat_is_carried_in_100_nm_grains_cm-1": {"50%": 82, "90%": 449}, "percent_of_heat_by_the_lowest_three_branches_in_100_nm_grains": 42, "lattice_thermal_diffusivity_mm2_per_s": 1.5, "isochoric_heat_capacity_MJ_per_m3_K": 2.35, "heat_carriers": {"median_free_path_nm": 18, "median_speed_km_per_s": 3.2, "median_lifetime_ps": 5.6, "percent_of_heat_capacity_that_carries_half_the_heat": 0.79}, "heat_carriers_along_the_best_direction": {"median_speed_km_per_s": 3.0, "median_lifetime_ps": 7.6, "percent_of_heat_capacity_that_carries_half_the_heat": 0.25}, "heat_carriers_along_the_worst_direction": {"median_speed_km_per_s": 1.6, "median_lifetime_ps": 1.5, "percent_of_heat_capacity_that_carries_half_the_heat": 1.7}, "frequency_below_which_heat_is_carried_cm-1": {"50%": 71, "90%": 322}, "percent_of_heat_by_frequency_cm-1": {"0 to 100": 69, "100 to 200": 17, "200 to 300": 4, "300 to 400": 3, "400 to 500": 0, "500 to 600": 1, "600 to 700": 2, "over 700": 5}, "percent_of_heat_by_branch": {"1": 9, "2": 24, "3": 19, "4": 13, "5": 2, "6": 3, "7 to 72": 30}, "modes_that_carry_the_most_heat": [{"branch": 3, "at": "q = (0, 0, 1/5)", "equivalent_wavevectors": 2, "frequency_cm-1": 52, "speed_km_per_s": 6.2, "lifetime_ps": 24, "percent_of_heat": 5.8}, {"branch": 2, "at": "q = (0, 1/5, 0)", "equivalent_wavevectors": 2, "frequency_cm-1": 33, "speed_km_per_s": 4.8, "lifetime_ps": 40, "percent_of_heat": 4.4}, {"branch": 4, "at": "q = (0, 1/5, 1/5)", "equivalent_wavevectors": 4, "frequency_cm-1": 76, "speed_km_per_s": 6.3, "lifetime_ps": 10, "percent_of_heat": 4.0}, {"branch": 2, "at": "q = (1/11, 1/5, 0)", "equivalent_wavevectors": 4, "frequency_cm-1": 36, "speed_km_per_s": 4.4, "lifetime_ps": 20, "percent_of_heat": 3.6}, {"branch": 2, "at": "q = (0, 0, 1/5)", "equivalent_wavevectors": 2, "frequency_cm-1": 39, "speed_km_per_s": 4.5, "lifetime_ps": 23, "percent_of_heat": 3.0}, {"branch": 4, "at": "q = (1/11, 1/5, −1/5)", "equivalent_wavevectors": 4, "frequency_cm-1": 81, "speed_km_per_s": 6.2, "lifetime_ps": 7.5, "percent_of_heat": 2.7}, {"branch": 2, "at": "q = (0, 1/5, 1/5)", "equivalent_wavevectors": 4, "frequency_cm-1": 34, "speed_km_per_s": 3.2, "lifetime_ps": 26, "percent_of_heat": 2.6}, {"branch": 2, "at": "q = (1/11, 0, 0)", "equivalent_wavevectors": 2, "frequency_cm-1": 17, "speed_km_per_s": 2.8, "lifetime_ps": 48, "percent_of_heat": 2.2}], "heat_capacity_weighted_anharmonic_linewidth_percent_of_frequency": 2.3, "cubic_forces_at_classical_thermal_displacements_percent_of_harmonic": 15, "four_phonon_percent_of_heat_carrying_phonons_scattering": 13, "tunnelling_percent_of_conductivity": 11}, "structure": {"cell": {"a": 3.958, "b": 9.815, "c": 8.063, "beta": 98.71}, "sites": [["V", "4e", 0.0284, 0.0039, 0.3051], ["Se", "4e", 0.1896, 0.7095, 0.5309], ["O", "4e", 0.0169, 0.1293, 0.5035], ["O", "4e", 0.1113, 0.1154, 0.8944], ["O", "4e", 0.1253, 0.6646, 0.3258], ["O", "4e", 0.4355, 0.5063, 0.805]], "relaxed_in": "r²SCAN+U (U = 1 eV on V)", "starting_structure": "a calculated one from the Materials Project"}, "ground_state": {"method": "r²SCAN+U", "program": "dft", "energy_above_hull_meV_per_atom": 8, "magnetic_order": "ferromagnetic", "kind_of_order_is_decided_in_this_method": false}, "notes_on_the_results": {"notes": ["The direction of the lowest principal value lies 10° from the normal to b and c.", "The conductivity would be 16% higher without four-phonon scattering, and 1% lower in the relaxation-time approximation.", "Our own correction for the longest sound waves, which phono3py's mesh samples poorly, gives 14% of the conductivity.", "The grains' walls are taken to scatter every phonon. The conductivity in grains includes 0.40 W/(m K) of tunnelling, which was calculated again with the walls' scattering added to the modes' widths. The values by axis within one grain include tunnelling.", "Tunnelling isn't calculated again for the mean values without four-phonon scattering and with one isotope of each element, but is held at 0.40 W/(m K).", "By the fitted force constants, the lowest optical mode at Γ is 56 cm⁻¹, moving the atoms mostly along a, with 48% of its kinetic energy on O (16% on O3 and 12% on O4), 38% on V and 14% on Se; and the lowest mode of the waves that double the cell, at q = (0, 1/2, 0), is 30 cm⁻¹, moving the atoms mostly along a, with 37% of its kinetic energy on O (11% on O3), 35% on Se and 28% on V. Under 40 cm⁻¹ the fit can be off by tens of cm⁻¹, and can hide a weak instability. A mode can be low because its atoms are heavy, so these shares needn't show which atom is held most loosely.", "A separate calculation of its harmonic spectrum, by frozen waves, found no imaginary mode at its own wavevectors.", "The remaining notes are on the crystal's structure and ground state.", "The magnetic order is undecided, since the lowest states are too close to rank with confidence.", "The gap depends on the order: in r²SCAN+U and on the same k-points, another state, with opposed spins and no net moment, has a gap that is 0.18 eV wider."]}, "run_times": {"this_property": ["Drawing of randomly displaced supercells: 2 s on 4 vCPUs (AMD EPYC).", "r²SCAN+U single point, 74 runs (spin-polarised): from 28 s (72 atoms, 2×2×2 k-mesh) to 3.3 min (120 atoms, 18 k-points) on 16 vCPUs (AMD EPYC), summing to 85 min.", "PBEsol+U single point, 4 runs (24 atoms, spin-polarised): from 12 s (20 k-points, light settings) to 23 s (36 k-points) on 4 vCPUs (AMD EPYC), summing to 71 s.", "PBEsol+U single point (24 atoms, 144 k-points, spin-polarised): 19 s on 16 vCPUs (AMD EPYC).", "PBEsol+U search for the lowest filling of the orbitals, 2 runs (24 atoms, 8 k-points, spin-polarised, light settings): 11 to 35 s each on 4 vCPUs (AMD EPYC).", "PBEsol+U relaxation (24 atoms, 36 k-points, spin-polarised, 8 steps): 19 s on 16 vCPUs (AMD EPYC).", "PBEsol+U single point with band energies, 3 runs (24 atoms, 144 k-points, spin-polarised): from 20 s (bands at 30 k-points) to 43 s (bands at 100 k-points) on 16 vCPUs (AMD EPYC), summing to 86 s.", "PBEsol+U DFPT permittivity and Born charges with their ground state (24 atoms, 63 k-points, further k-points of its own for the field's response, spin-polarised): 75 s on 16 vCPUs (AMD EPYC).", "phono3py and FourPhonon, phonon Boltzmann transport with three-phonon scattering and randomly sampled four-phonon processes, after a fit of force constants to given forces (24 atoms, 275 three-phonon q-points): 8.9 min on 16 vCPUs (AMD EPYC).", "Together these used 26 vCPU-hours."]}}